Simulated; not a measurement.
{"film": "amorphous In–Ga–Zn oxide (In:Ga:Zn = 2:1:1)", "defect": "one H in an oxygen vacancy", "method": "Plane-wave PAW DFT in VASP 6.6.1, with the potentials In_d, Ga_d_GW, Zn, O and H, at 450 eV, in a periodic amorphous cell of about 72 metal atoms, made self-consistent at the one k-point (¼, ¼, ¼). Each run begins with a rough one in PBEsol, which in a charged cell gives a BRMIX warning, as it starts from neutral atoms. Every run is a single point at a structure that r²SCAN relaxed in our DFT code, in a cell that a learned potential had quenched. A defect's structure is a minimum from a search about one site. It needn't be the lowest there, nor its charge the stable one. The cell has one defect for about 100 O, and a uniform background cancels any charge. Its O are matched to the perfect film's by the least movement, which also names any vacant site, and a distance from the defect is from the nearest of that site and its H. r²SCAN and LAK are meta-GGAs, and HSE06 is a screened hybrid. A quadrupole coupling, as NMR sees it, is C_Q = eQV_zz/h, where V_zz is the largest principal value in size of the electric field gradient at the nucleus, with the atoms at rest and no spin. η is that tensor's asymmetry, from 0 to 1, and near 1 the sign of C_Q means little. Q is 2.85783 for ²H, −25.58 for ¹⁷O, 772 for ¹¹⁵In, 107 for ⁷¹Ga and 122 for ⁶⁷Zn, in mb (Pyykkö, Mol. Phys. 116, 1328, 2018), the last good to 8%. The cores are frozen, so their polarisation is left out. The atoms described are any H, any hydroxyl's O, the nearest metal to any H on metal and, where electrons are trapped, the nearby metal or pair of metals whose spheres gain most s electrons in r²SCAN. Beside an H, those must also match the metals that hold the electrons in our DFT code. If that leaves no O or no metal, the most changed one is added, which is that within 4 Å whose 1s level the defect moves most, up or down. In, Ga and Zn count as bonded to O within 2.65, 2.35 and 2.5 Å, and to H within 2.45, 2.2 and 2.25, and H to O within 1.3.", "film's_making": "The film is modelled by 8 cubic, periodic and stoichiometric cells of 171 atoms, with no surface and no hydrogen of their own. A learned potential cooled each from a melt, at 10 K/ps from 1,900 to 700 K, at no pressure. r²SCAN relaxed the cells to zero pressure, though a cube keeps a shear stress of about 1 GPa, and aged them: it put a vacancy (neutral, and +2) or a proton at each O, or a hydride beside each metal atom, relaxed, undid that and relaxed again, and kept any form that was over 0.04 eV lower with no O–O or metal–metal bond. A wider search can still find lower ones. A sputtered or ALD film isn't made so, and its structure may differ.", "known_errors": "Against PySCF's r²SCAN with all electrons in 11 small molecules, the gradients at In, Ga and Zn were on average 10 to 12% too small with the usual potentials, and 2 to 4% with semicore ones, which free the next s and p shells. With either they were about 4% too small at O, and 3% too large at H. In four cells of amorphous InGaZnO₄, semicore potentials raised In's by 10%, Ga's by 9% and Zn's by 4%. No value here is corrected for that. In five defects' cells with the usual potentials, a cutoff of 600 eV or four k-points moved an element's in r²SCAN by under 1% on average. No larger cell was tried, and no second code has repeated a film.", "lab_check": "Against seven measured couplings of Zn, Ga and O in crystalline oxides and hydroxides, r²SCAN's median miss was 20%, which misses our bar of 15%, LAK's 20% and HSE06's 18%. r²SCAN's were 20 to 26% too small at three Ga, 43% at the one Zn, and up to 17% too large at three O. With semicore potentials, which we tried afterwards, its median miss was 18%. We found none at In or H, or in a film.", "series": "Quadrupole couplings: single H atoms in oxygen vacancies in amorphous In–Ga–Zn oxide (In:Ga:Zn = 2:1:1)", "cell": {"name": "cell 8, site 126", "atoms_with_no_defect": "In36 Ga18 Zn18 O99", "side_Å": 12.94, "film's_density_g/cm³": 6.1}, "charge": "−1", "hydrogen_is": "H on metal", "metals_about_the_vacant_site_in_the_perfect_film": "InGa2", "atoms_within_4_Å_of_the_defect_or_described_below,_by_their_numbers_in_this_cell,_xyz_in_Å": "the vacant site: -0.28 -0.35 0.03; H 170: 0.00 0.00 0.00; Ga 42: 0.48 0.74 -1.30; Ga 39: 0.52 -0.49 1.89; O 152: -1.28 -0.82 2.00; In 35: -2.37 -1.27 0.17; O 112: 1.00 -2.08 1.00; O 134: 0.67 1.33 2.07; O 148: 1.82 -0.49 -1.95; O 73: -0.77 0.45 -2.60; O 82: 1.24 2.35 -0.89; O 139: -1.48 2.47 -0.48; In 7: 2.00 -2.15 -0.72; In 0: 0.13 3.14 0.86; Zn 59: -0.07 -3.60 1.27; Zn 60: -1.95 0.70 2.93; O 118: 0.58 -3.13 -2.02; O 79: -3.63 -0.12 -1.15; Zn 69: -2.61 1.54 -1.99; In 22: 0.36 -1.55 -3.43; In 15: -1.65 -3.47 -1.49; O 137: 1.81 -1.14 3.16", "about_this_form": ["A wider search in r²SCAN has since found a lower form at this site and charge.", "In r²SCAN this form's highest filled level lies over the conduction edge or within 0.3 eV of it, so in a larger cell the band may take its electrons.", "Its H is bonded as at charge +1, and metals nearby trap the two further electrons. Except in Ga-rich films with no In, such forms nearly always lie over their site's form at +1 in HSE06, even with the Fermi level at the conduction edge."], "nuclei": [{"nucleus": "²H of atom 170", "is": "an H on metal", "neighbours_(and_how_many_O_each_metal_has)": "Ga at 1.57 Å (3 O), Ga at 2.02 Å (4 O); nearest O at 2.52 and 2.52 Å", "C_Q_MHz": {"r²SCAN": 0.085, "LAK": 0.089, "HSE06": 0.087}, "η": {"r²SCAN": 0.11, "LAK": 0.1, "HSE06": 0.12}}, {"nucleus": "¹⁷O of atom 152", "is": "the most changed O within 4 Å", "neighbours_(and_how_many_O_each_metal_has)": "Ga at 1.83 Å (4 O), Zn at 1.90 Å (4 O), In at 2.18 Å (3 O)", "from_the_defect_Å": 2.27, "in_the_perfect_film": "Ga at 1.85 Å (5 O), Zn at 1.90 Å (4 O), In at 2.21 Å (6 O)", "moved_from_there_Å": 0.48, "in_the_perfect_film_in_r²SCAN": {"C_Q_MHz": 2.33, "η": 0.45}, "C_Q_MHz": {"r²SCAN": 3.53, "LAK": 3.27, "HSE06": 3.66}, "η": {"r²SCAN": 0.87, "LAK": 0.93, "HSE06": 0.87}}, {"nucleus": "⁷¹Ga of atom 42", "is": "the nearest metal to an H on metal", "neighbours": "O at 1.82, 1.83 and 1.93 Å; H at 1.57 Å; nearest metal In at 3.13 Å", "from_the_defect_Å": 1.57, "in_the_perfect_film": "O at 1.81, 1.82, 1.83 and 1.95 Å; nearest metal In at 3.08 Å", "moved_from_there_Å": 0.07, "in_the_perfect_film_in_r²SCAN": {"C_Q_MHz": 22.8, "η": 0.72}, "C_Q_MHz": {"r²SCAN": 21.5, "LAK": 21.6, "HSE06": 22.0}, "η": {"r²SCAN": 0.22, "LAK": 0.23, "HSE06": 0.26}}, {"nucleus": "¹¹⁵In of atom 35", "is": "a metal with a share of the trapped electrons", "neighbours": "O at 2.08, 2.15 and 2.18 Å; nearest metal In at 2.85 Å", "from_the_defect_Å": 2.3, "in_the_perfect_film": "O at 2.14, 2.14, 2.16, 2.21, 2.31 and 2.33 Å; nearest metal Zn at 2.98 Å", "moved_from_there_Å": 0.64, "s_electrons_gained_in_r²SCAN": 0.19, "in_the_perfect_film_in_r²SCAN": {"C_Q_MHz": 211, "η": 0.6}, "C_Q_MHz": {"r²SCAN": -152, "LAK": -169, "HSE06": -170}, "η": {"r²SCAN": 0.97, "LAK": 0.84, "HSE06": 0.91}}, {"nucleus": "¹¹⁵In of atom 15", "is": "a metal with a share of the trapped electrons", "neighbours": "O at 2.19, 2.25, 2.25, 2.31 and 2.32 Å; nearest metal In at 2.85 Å", "from_the_defect_Å": 3.73, "in_the_perfect_film": "O at 2.12, 2.12, 2.12, 2.18 and 2.20 Å; nearest metal Ga at 3.14 Å", "moved_from_there_Å": 0.24, "s_electrons_gained_in_r²SCAN": 0.08, "in_the_perfect_film_in_r²SCAN": {"C_Q_MHz": -82, "η": 0.55}, "C_Q_MHz": {"r²SCAN": -209, "LAK": -223, "HSE06": -225}, "η": {"r²SCAN": 0.32, "LAK": 0.3, "HSE06": 0.33}}], "other_atoms_within_4_Å": {"columns": "the atom (and its neighbours), its distance from the defect in Å, C_Q in MHz in the perfect film in r²SCAN, the same here in r²SCAN, LAK and HSE06, and η here in r²SCAN", "rows": ["Ga 39 (4 O and 1 H, was 5 O) 2.02 9.0 30.6 30.8 31.7 0.26", "O 112 (InGaZn, was InGa2Zn) 2.36 -1.42 4.27 4.05 4.40 0.18", "O 134 (InGaZn) 2.55 4.04 4.41 4.14 4.58 0.60", "O 148 (In2GaZn) 2.71 -1.98 -2.11 -2.00 -2.21 0.79", "O 73 (In2GaZn) 2.75 -3.15 -3.23 -3.07 -3.41 0.56", "O 82 (InGa2) 2.80 -4.62 -3.86 -3.66 -3.99 0.40", "O 139 (In3Zn) 2.92 -0.96 1.31 1.27 1.33 0.60", "In 7 (5 O) 3.00 -221 159 158 166 0.61", "In 0 (6 O) 3.26 -149 -172 -169 -181 0.54", "Zn 59 (4 O) 3.49 -22.3 35.3 35.8 36.1 0.72", "Zn 60 (4 O) 3.51 -30.2 22.4 22.7 -23.3 1.00", "O 118 (In4) 3.56 2.05 1.37 1.28 1.52 0.77", "O 79 (InGaZn2) 3.56 3.15 2.71 2.55 2.79 0.66", "Zn 69 (6 O) 3.62 8.2 8.8 9.1 9.0 0.20", "In 22 (7 O) 3.72 -255 -265 -265 -280 0.65", "O 137 (InGa2Zn) 3.82 1.49 -2.60 -2.53 -2.68 0.59"]}, "run_times": ["r²SCAN ground state, with core levels and field gradients, in VASP, 2 runs (171 atoms): 494 to 1,074 s each on 16 vCPUs (AMD EPYC, Intel Xeon).", "LAK ground state, with core levels and field gradients, in VASP (171 atoms): 960 s on 16 vCPUs (AMD EPYC).", "HSE06 ground state, with core levels and field gradients, in VASP (171 atoms): 4,570 s on 16 vCPUs (AMD EPYC)."]}